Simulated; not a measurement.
{"stack_from_the_bottom_up": "Cu(111) | 3 atomic planes of N-terminated TiN(111) | Cu(111)", "subject": "The electrical resistance and the adhesion of a thin crystalline layer between two conductors, as at the floor of a via in a chip's wiring.", "series": ["Conductors on both sides of 3 atomic planes of N-terminated TiN(111) (what changes is the conductor, and with it the match of the lattices)", "Cu(111) | 3 atomic planes of N-terminated TiN(111) | another conductor (what changes is that conductor, and with it the match of the lattices)", "Films of N-terminated TiN(111) between two crystals of Cu(111) (what changes is the film's thickness)"], "method": {"structure": "Plane-wave PAW r²SCAN in our DFT code, at 0 K, with a smooth cutoff centred on 510 eV and no spin–orbit coupling. The slab has 157 atoms and 71 Å², with vacuum beyond it and a dipole correction. Its crystals share one plane lattice, at which each bulk was relaxed along the normal. Each lead's outer planes keep that bulk's spacing, and the upper ones move as one block. The rest was relaxed with 12 k-points in the plane and 0.2 eV of Gaussian smearing, without spin.", "search": "The learned potentials PET-MAD-XS and PET-MAD proposed forms, in 360 relaxations and short anneals. Those varied each crystal's translation and twin, and the number of each lead's atoms at its face (by whole formula units), which come from or go to its bulk. 2 of 2 independent searches ended within 0.01 J/m² of PET-MAD's lowest. r²SCAN relaxed 5 forms, and the lowest that kept both leads' crystals whole is given. The faces, their terminations and orientation, and the repeat were chosen, and not searched. The interfaces were kept sharp, so mixing and reaction weren't tried.", "resistance": "Landauer transmission at zero bias between two semi-infinite perfect crystals, from plane-wave PAW DFT in our DFT code, in r²SCAN, PBEsol and LAK (the meta-GGA of Lebeda, Aschebrock and Kümmel), all on one structure. The junction's potential comes from a slab of 287 atoms, with about 15 Å or more of each crystal, k-points that span 38 Å or more, a Gaussian smearing of 0.1 eV and no search for lower electronic states. Each crystal's potential comes from a bulk run of its own. The plane waves fade out smoothly around 510 eV in r²SCAN, 480 eV in PBEsol and 570 eV in LAK. The conductance per area, G, is averaged over the electrons' energies at 300 K, with the atoms at rest, and is summed over 74 inequivalent k-points in r²SCAN, on a fixed mesh of 12×12. With G₁ and G₂ the perfect crystals' ballistic conductances, the specific resistance is 1/G − (1/G₁ + 1/G₂)/2, a formula that takes the arriving electrons' directions to be randomised. 1 fΩ m² is 10⁻¹⁵ Ω m².", "adhesion": "The work of adhesion parts two materials. A bare lead is left with a perfect, pure face, for which any atoms come from or go to its bulk, and a film stays on its other side. The stack has the same layers from both ends, so only its upper side was parted. Each half keeps the stack's plane lattice, and was shaken and relaxed by r²SCAN, with no search for reconstructions. The energies are single points with 28 k-points and 0.15 eV of smearing, extrapolated to none, each with a search for lower electronic states, which tries other magnetic orders in r²SCAN only. PBEsol and RPBE use r²SCAN's structures, scaled evenly to their own mean volume of the two leads."}, "checks_and_errors": {"resistance": "This method missed its lab check. On sharp joins of 27 pairs of elemental metals, the main method differed from the resistances measured in cold, mostly sputtered multilayers by a factor of 1.8 on average, with 16 too high, and several off by over threefold. A magnet counted by a quarter of the sum of its two spins' resistances. Without the 4 pairs that mix most in those samples the mean factor was 1.6. Where two pairs' measurements differ by over 75%, it ordered them rightly 83% of the time. Through a layer of h-BN it was many orders of magnitude under the one measurement, whose transferred sheet may not have been in clean contact. We found no usable measurement for a conducting liner, a residue or a compound's join. As a second code, SIESTA with TBtrans repeated 88 of our smaller junctions in PBEsol, on the same structures and by the same formula. Of those, 53 had a liner or residue, and 81 were drawn at random. It gave no result on 2 more. It hadn't finished 2 more. Our DFT code's whole resistance differed from SIESTA's by a median 1.9%, and by at most 17%.", "adhesion": "Works of adhesion missed our lab check, on 12 similar pairs, nearly all with Cu. Clean cells at 0 K differed from the measurements, most of which were made hot, by 99% of their size on average (10 too high).", "our_tests_of_these_stacks": "In 12 stacks, longer leads with refined k-points moved the resistance by under 4%, but by 9% through graphene. In eight, denser k-points moved the work by under 1%. Relaxing 4 Å more of each lead moved the work by up to 3%, and the resistance by up to 4% in six joins and by 5, 9 and 21% through three crystalline films. In 11 such stacks drawn at random, a search of twice the effort from another seed found a form over 0.01 J/m² lower once, by 0.08 J/m². The match matters more: Mo(001) | TiN(001) | Mo(001) had about three times the resistance and twice the adhesion with Mo[100] along TiN[110], atom for atom, as with their cube axes aligned, at 8:9 cells.", "limits": "The film has no vacancies or grain boundaries, and its atoms are at rest, so it lacks a real film's own resistivity, and its resistance needn't rise with its thickness. A real liner is often amorphous, off its formula or oxidised. A small repeat has no widely spaced misfit dislocations, and fixes the crystals' orientation and strain."}, "layers_in_r²SCAN": {"lower Cu": {"crystal": "fcc", "surface_cells": 13, "principal_strains_in_the_plane_percent": [-0.5, -0.5], "strain_along_the_normal_percent": 0.4}, "TiN": {"crystal": "rock salt", "surface_cells": 9, "principal_strains_in_the_plane_percent": [1.0, 1.0], "height_from_its_lowest_atom_to_its_highest_A": 2.3, "mean_and_largest_distance_of_an_atom_from_its_crystal's_site_A": [0.11, 0.19], "least_angle_between_its_closest_rows_of_metal_atoms_and_those_of_the_crystal_below_deg": 14}, "upper Cu": {"crystal": "fcc", "surface_cells": 13, "principal_strains_in_the_plane_percent": [-0.5, -0.5], "strain_along_the_normal_percent": 0.4, "least_angle_between_its_closest_rows_of_metal_atoms_and_those_of_the_crystal_below_deg": 14, "orientation": "the lower lead's"}, "atoms_added_to_the_lower_and_the_upper_lead's_perfect_face": [0, 0]}, "resistance": {"by_method": {"r²SCAN": {"specific_resistance_fOhm_m2": 2.14, "conductance_per_fOhm_m2": 0.329, "perfect_crystal's_ballistic_conductance_per_fOhm_m2": 1.12, "percent_of_channels_reflected": 70.5, "change_in_the_resistance_on_every_other_k_point_percent": -0.6}, "PBEsol": {"specific_resistance_fOhm_m2": 1.83, "conductance_per_fOhm_m2": 0.3664, "perfect_crystal's_ballistic_conductance_per_fOhm_m2": 1.11, "percent_of_channels_reflected": 67.1, "change_in_the_resistance_on_every_other_k_point_percent": -0.3}, "LAK": {"specific_resistance_fOhm_m2": 2.37, "conductance_per_fOhm_m2": 0.3064, "perfect_crystal's_ballistic_conductance_per_fOhm_m2": 1.11, "percent_of_channels_reflected": 72.5, "change_in_the_resistance_on_every_other_k_point_percent": -0.8}}, "range_across_methods_as_percent_of_their_mean": 25.3, "what_it_adds_to_a_via_of_10_by_10_nm_in_r²SCAN_ohm": 21.4}, "adhesion": {"TiN | upper Cu": {"work_of_adhesion_J_m2": {"r²SCAN": 3.61, "PBEsol": 3.61, "RPBE": 2.35}, "work_functions_of_the_parted_faces_in_r²SCAN_eV": {"lower half": 7.5, "upper half": 4.87}}}, "other_low_forms": [{"r²SCAN_energy_over_the_given_form_J_m2": 0.018, "r²SCAN_specific_resistance_fOhm_m2": 2.17}], "bonds_and_charges_in_r²SCAN": {"lower Cu | TiN": {"spacing_of_the_two_first_layers_A": 1.6, "their_ranges_of_heights_A": [0.34, 0.13], "pairs_of_the_two_materials": {"Cu-N": {"shortest_A": 1.86, "within_2.44_A": {"per_nm2": 26.7, "mean_A": 2.03}}, "Cu-Ti": {"shortest_A": 2.72, "within_3.32_A": {"per_nm2": 28.1, "mean_A": 3.02}}}, "atoms_at_the_interface": {"lower Cu": {"Cu": {"atoms": 13, "mean_bader_charge_e": 0.31}}, "TiN": {"N": {"atoms": 9, "mean_bader_charge_e": -1.48}}}}, "TiN | upper Cu": {"spacing_of_the_two_first_layers_A": 1.6, "their_ranges_of_heights_A": [0.13, 0.34], "pairs_of_the_two_materials": {"N-Cu": {"shortest_A": 1.86, "within_2.44_A": {"per_nm2": 26.7, "mean_A": 2.03}}, "Ti-Cu": {"shortest_A": 2.72, "within_3.32_A": {"per_nm2": 28.1, "mean_A": 3.02}}}, "atoms_at_the_interface": {"TiN": {"N": {"atoms": 9, "mean_bader_charge_e": -1.48}}, "upper Cu": {"Cu": {"atoms": 13, "mean_bader_charge_e": 0.31}}}}, "the leads' deeper relaxed planes": {"lower Cu": {"Cu": {"atoms": 26, "mean_bader_charge_e": 0.0}}, "upper Cu": {"Cu": {"atoms": 26, "mean_bader_charge_e": 0.0}}}, "net_bader_charge_e_per_nm2": {"lower Cu": 5.8, "TiN": -11.5, "upper Cu": 5.8}}, "structure": {"about": "The relaxed slab. Its first 26 atoms and its next 26 are perfect crystal, which the lower and the upper lead continue.", "cell_A": [[9.0703, 0.0, 0.0], [-4.5351, 7.8551, 0.0], [0.0, 0.0, 35.0]], "atoms_A": [["Cu", 4.884, 4.028, 8.572], ["Cu", 4.186, 6.445, 8.572], ["Cu", 8.024, 1.007, 8.572], ["Cu", -1.744, 3.424, 8.572], ["Cu", -2.442, 5.841, 8.572], ["Cu", 1.395, 0.403, 8.572], ["Cu", 0.698, 2.82, 8.572], ["Cu", 0.0, 5.237, 8.572], ["Cu", -0.698, 7.654, 8.572], ["Cu", 3.14, 2.216, 8.572], ["Cu", 2.442, 4.632, 8.572], ["Cu", 1.744, 7.049, 8.572], ["Cu", 5.582, 1.611, 8.572], ["Cu", 3.837, 5.035, 6.5], ["Cu", 3.14, 7.452, 6.5], ["Cu", 6.977, 2.014, 6.5], ["Cu", 6.279, 4.431, 6.5], ["Cu", -3.489, 6.848, 6.5], ["Cu", 0.349, 1.41, 6.5], ["Cu", -0.349, 3.827, 6.5], ["Cu", -1.047, 6.244, 6.5], ["Cu", 2.791, 0.806, 6.5], ["Cu", 2.093, 3.223, 6.5], ["Cu", 1.395, 5.64, 6.5], ["Cu", 5.233, 0.201, 6.5], ["Cu", 4.535, 2.618, 6.5], ["Cu", 0.232, 0.981, 26.406], ["Cu", -0.465, 3.398, 26.406], ["Cu", -1.163, 5.815, 26.406], ["Cu", 2.674, 0.377, 26.406], ["Cu", 1.977, 2.794, 26.406], ["Cu", 1.279, 5.211, 26.406], ["Cu", 0.581, 7.628, 26.406], ["Cu", 4.419, 2.19, 26.406], ["Cu", 3.721, 4.607, 26.406], ["Cu", 3.023, 7.024, 26.406], ["Cu", 6.86, 1.586, 26.406], ["Cu", 6.163, 4.003, 26.406], ["Cu", -3.605, 6.419, 26.406], ["Cu", -3.256, 7.829, 28.478], ["Cu", 0.581, 2.391, 28.478], ["Cu", -0.117, 4.808, 28.478], ["Cu", -0.814, 7.225, 28.478], ["Cu", 3.023, 1.787, 28.478], ["Cu", 2.325, 4.204, 28.478], ["Cu", 1.628, 6.621, 28.478], ["Cu", 5.465, 1.183, 28.478], ["Cu", 4.767, 3.6, 28.478], ["Cu", 4.07, 6.017, 28.478], ["Cu", 7.907, 0.579, 28.478], ["Cu", 7.209, 2.995, 28.478], ["Cu", -2.559, 5.412, 28.478], ["Cu", 7.976, 0.978, 14.717], ["Cu", -1.782, 3.444, 14.948], ["Cu", -2.439, 5.877, 14.718], ["Cu", 1.359, 0.405, 14.697], ["Cu", 0.682, 2.768, 14.932], ["Cu", 0.03, 5.237, 14.915], ["Cu", -0.727, 7.648, 14.898], ["Cu", 3.147, 2.222, 14.89], ["Cu", 2.47, 4.593, 14.689], ["Cu", 1.737, 7.008, 14.652], ["Cu", 5.582, 1.582, 14.869], ["Cu", 4.907, 4.036, 14.668], ["Cu", 4.179, 6.434, 14.61], ["Cu", 6.944, 2.034, 12.745], ["Cu", 6.292, 4.433, 12.699], ["Cu", -3.478, 6.841, 12.652], ["Cu", 0.329, 1.405, 12.706], ["Cu", -0.355, 3.815, 12.816], ["Cu", -1.012, 6.246, 12.746], ["Cu", 2.801, 0.79, 12.73], ["Cu", 2.075, 3.171, 12.735], ["Cu", 1.39, 5.61, 12.684], ["Cu", 5.219, 0.212, 12.713], ["Cu", 4.513, 2.597, 12.717], ["Cu", 3.827, 5.016, 12.639], ["Cu", 3.128, 7.456, 12.641], ["Cu", 5.922, 3.018, 10.642], ["Cu", 5.235, 5.428, 10.608], ["Cu", -0.003, -0.003, 10.609], ["Cu", -0.711, 2.418, 10.662], ["Cu", -1.384, 4.826, 10.66], ["Cu", -2.081, 7.242, 10.632], ["Cu", 1.737, 1.796, 10.642], ["Cu", 1.036, 4.206, 10.653], ["Cu", 0.35, 6.64, 10.636], ["Cu", 4.179, 1.202, 10.635], ["Cu", 3.476, 3.604, 10.625], ["Cu", 2.782, 6.032, 10.603], ["Cu", 6.615, 0.611, 10.626], ["N", 4.202, 1.229, 16.337], ["N", 7.116, 1.245, 16.399], ["N", 1.116, 1.251, 16.397], ["N", -1.8, 6.507, 16.405], ["N", 1.164, 6.41, 16.366], ["N", 4.19, 6.468, 16.47], ["N", 5.754, 3.885, 16.383], ["N", -0.337, 3.824, 16.348], ["N", 2.715, 3.769, 16.389], ["Ti", 2.669, 2.138, 17.6], ["Ti", 5.722, 2.042, 17.557], ["Ti", -0.301, 2.095, 17.489], ["Ti", -3.371, 7.339, 17.489], ["Ti", -0.384, 7.36, 17.585], ["Ti", 2.714, 7.318, 17.393], ["Ti", 4.196, 4.684, 17.379], ["Ti", -1.904, 4.729, 17.489], ["Ti", 1.143, 4.781, 17.42], ["N", 2.675, 0.354, 18.508], ["N", 5.7, 0.412, 18.612], ["N", 8.665, 0.315, 18.573], ["N", 5.75, 5.572, 18.581], ["N", -0.252, 5.578, 18.579], ["N", 2.662, 5.593, 18.642], ["N", 4.15, 3.054, 18.59], ["N", 7.201, 2.998, 18.63], ["N", 1.11, 2.938, 18.595], ["Cu", 6.177, 4.054, 20.044], ["Cu", -3.569, 6.417, 20.281], ["Cu", 0.229, 0.945, 20.261], ["Cu", -0.428, 3.377, 20.031], ["Cu", -1.116, 5.844, 20.26], ["Cu", 2.681, 0.388, 20.369], ["Cu", 1.953, 2.787, 20.311], ["Cu", 1.279, 5.241, 20.108], ["Cu", 0.588, 7.669, 20.325], ["Cu", 4.39, 2.229, 20.289], ["Cu", 3.713, 4.601, 20.089], ["Cu", 3.052, 7.029, 20.08], ["Cu", 6.83, 1.585, 20.063], ["Cu", 7.215, 3.007, 22.162], ["Cu", -2.539, 5.417, 22.271], ["Cu", -3.267, 7.836, 22.327], ["Cu", 0.568, 2.389, 22.28], ["Cu", -0.084, 4.788, 22.232], ["Cu", -0.802, 7.221, 22.336], ["Cu", 3.033, 1.806, 22.34], ["Cu", 2.347, 4.225, 22.261], ["Cu", 1.641, 6.61, 22.265], ["Cu", 5.47, 1.212, 22.294], ["Cu", 4.785, 3.651, 22.243], ["Cu", 4.059, 6.032, 22.248], ["Cu", 7.872, 0.576, 22.233], ["Cu", -0.826, 1.996, 24.318], ["Cu", -1.499, 4.405, 24.316], ["Cu", -2.206, 6.826, 24.369], ["Cu", 1.625, 1.394, 24.371], ["Cu", 0.938, 3.804, 24.337], ["Cu", 0.245, 6.211, 24.352], ["Cu", 4.078, 0.79, 24.375], ["Cu", 3.385, 3.218, 24.353], ["Cu", 2.681, 5.621, 24.343], ["Cu", 6.511, 0.182, 24.342], ["Cu", 5.824, 2.616, 24.325], ["Cu", 5.123, 5.026, 24.336], ["Cu", 4.406, 7.435, 24.347]]}, "run_times": ["r²SCAN relaxation of a bulk crystal, in our DFT code, 2 runs (1 to 2 atoms): 4 to 5 s each on 8 vCPUs (AMD EPYC).", "r²SCAN relaxation of the bulk crystals on their common plane lattice, in our DFT code (1 atoms): 33 s on 8 vCPUs (AMD EPYC).", "search for the stack's forms with the learned potentials PET-MAD-XS and PET-MAD, 2 runs (157 atoms): 687 to 1,330 s each on 16 vCPUs (AMD EPYC, Intel Xeon).", "r²SCAN relaxation of the stack, in our DFT code, 5 runs (155 to 157 atoms): 32 to 75 s each on one H200.", "r²SCAN single point of a strained bulk crystal, in our DFT code (1 atoms): 19 s on 8 vCPUs (AMD EPYC).", "r²SCAN single point, in our DFT code, 3 runs (65 to 157 atoms): 32 to 82 s each on one H200.", "r²SCAN single point, in our DFT code (157 atoms): 87 s on one H100.", "r²SCAN relaxation of one of the parted halves, in our DFT code, 2 runs (65 to 92 atoms): 10 to 18 s each on one H200.", "PBEsol relaxation of a bulk crystal, in our DFT code (1 atoms): 6 s on 8 vCPUs (AMD EPYC).", "PBEsol single point, in our DFT code, 3 runs (65 to 157 atoms): 19 to 53 s each on one H200.", "RPBE relaxation of a bulk crystal, in our DFT code (1 atoms): 6 s on 8 vCPUs (AMD EPYC).", "RPBE single point, in our DFT code, 3 runs (65 to 157 atoms): 27 to 46 s each on one H200.", "r²SCAN transmission in our DFT code, 2 runs (287 atoms): 137 to 140 s each on one H200.", "PBEsol transmission in our DFT code (287 atoms): 122 s on one H200.", "LAK transmission in our DFT code (287 atoms): 151 s on one H200."]}